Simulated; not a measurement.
{"formula": "Nb4Fe2N", "space_group": "Fd-3m", "property": "vacancy", "of": {"defect": "Nb vacancy", "site": ["Nb", "16c", 0, 0, 0], "ends_as": "Fe on Nb's site, 4.2 Å from a vacancy of Fe", "charge": 0}, "method": {"name": "r²SCAN supercell, relaxed in a fixed cell", "program": "dft", "known_error": "In 25 pure metals the vacancy's energy was 0.3 eV from the measured one on average and up to 1.1 eV off; no alloy or metallic compound was checked, and of magnetic compounds only two oxides, whose O vacancies were 0.3 and 0.9 eV too high."}, "notes": ["It is in a ferromagnetic supercell of 56 atoms that repeats every 8.3 Å.", "In the compound the chemical potential of Nb is at most its element's, and wherever it is lower, the vacancy costs less by as much.", "An element's sites are numbered in the order in which the structure lists them.", "The remaining notes are on the crystal's structure and ground state.", "r²SCAN can give a metal moments that are too large, or that the real one lacks, and can choose the wrong order."], "values": {"formation_energy_with_its_atom_put_in_its_element_eV": 1.8, "the_same_with_no_atom_moved_eV": 3.26, "element_as": "bcc Nb (space group Im-3m)", "change_of_net_moment_muB": -1.8}, "structure": {"origin_choice": 2, "cell": {"a": 11.687}, "sites": [["Nb", "16c", 0, 0, 0], ["Nb", "48f", 0.4403, 0.125, 0.125], ["Fe", "32e", 0.2065, 0.2065, 0.2065], ["N", "16d", 0.5, 0.5, 0.5]], "relaxed_in": "r²SCAN", "starting_structure": "a calculated one from the Materials Project"}, "ground_state": {"method": "r²SCAN", "program": "dft", "energy_above_hull_meV_per_atom": 0, "magnetic_order": "ferromagnetic"}, "notes_on_the_results": {"notes": ["Of the sites that DFT relaxed, the cheapest is Nb1.", "Relaxing moves the nearest atoms: 6 Fe by up to 0.21 Å inwards. One Fe atom moves into the empty site and leaves its own, so the defect is an antisite, 4.2 Å from a vacancy of Fe. The distances that shorten by 0.4 Å or more, to under 3.6 Å, are 3 Fe–Fe from 6.35 to 2.42 Å, 3 Fe–Nb from 4.83 to 3.02 Å and 3 Fe–Nb from 5.48 to 3.03 Å.", "A learned potential (PET-OMat) gave DFT its first guesses, and found no other low minimum by pushing the atoms around this vacancy. The potential also relaxed nearby atoms of other elements into the empty site. Only its lowest result was a further starting structure for DFT, with one Fe moved in from 4.2 Å away, though the nearest Fe lies at 2.5 Å. That led to the lowest form. A form with the site still empty could persist behind a barrier, which wasn't calculated. Such a starting structure might lower another site too. Such a search can miss a still lower form. Also relaxed: Nb1 from its first guess, 0.71 eV higher (its largest move is Fe's 0.24 Å); Nb2, 2.20 eV higher (its largest move is N's 0.08 Å). Part of that comparison is only on the relaxation's coarser k-points."]}, "run_times": {"this_property": ["The learned potential PET-OMat, relaxations of a supercell with a vacancy (55 atoms, 2 defect positions): 36 s on 16 vCPUs (AMD EPYC).", "r²SCAN relaxation in a fixed cell, 2 runs (55 atoms, 25 k-points, spin-polarised, 5 steps): 56 to 68 s each on 16 vCPUs.", "r²SCAN single point, 4 runs (spin-polarised): from 23 s (55 atoms, 25 k-points) to 4.9 min (55 atoms, 196 k-points) on 16 vCPUs, summing to 9.2 min.", "r²SCAN single point (28 atoms, 50 k-points, spin-polarised): 39 s on 4 vCPUs (Intel Xeon).", "r²SCAN relaxation in a fixed cell, 2 runs (25 k-points, spin-polarised, 5 steps): 4.7 min (55 atoms) and 11 min (56 atoms) on 16 vCPUs (Intel Xeon).", "r²SCAN single point, 2 runs (55 atoms, 25 k-points, spin-polarised): 4.2 to 18 min each on 4 vCPUs (Intel Xeon).", "r²SCAN single point (55 atoms, 196 k-points, spin-polarised): 15 min on 16 vCPUs (Intel Xeon).", "Together these used 13 vCPU-hours.", "Its runs, timed or not, include those on the perfect crystal, but not any shared ones behind its element's energy.", "Besides those, the learned potential PET-OMat, relaxations with an atom of another element moved into the empty site: 10 min on 16 vCPUs (AMD EPYC), for 64 vacancies at once."]}}